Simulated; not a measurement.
{"title": "NH₃(g) → NH₂* + H*, at two bonded surface atoms (bare Ge and bare Ge) on otherwise H-covered Ge(110)", "sort": "dissociative adsorption", "process": "epitaxy on Ge from the vapour, or its doping, pretreatment or contamination", "equation": "NH₃(g) → NH₂* + H*", "surface": "H-covered Ge(110): unreconstructed. Each dangling bond bears H, except at the reacting site. The site is two bonded surface atoms (Ge and Ge), which are bare. What it costs to uncover a site isn't counted. In the equation, * marks a group on the surface.", "molecules": ["ammonia"], "series": [{"series": "dissociative adsorption, as the reaction changes (crystal: Ge; face: (110); cover of the other sites: H; at two bonded surface atoms (bare Ge and bare Ge))", "what_changes": "the reaction", "here": "NH₃(g) → NH₂* + H*"}, {"series": "dissociative adsorption, as the crystal changes (reaction: NH₃(g) → NH₂* + H*; face: (110); cover of the other sites: H; site: two bonded surface atoms)", "what_changes": "the crystal", "here": "Ge, at two bonded surface atoms (bare Ge and bare Ge)"}, {"series": "dissociative adsorption, as the face changes (reaction: NH₃(g) → NH₂* + H*; crystal: Ge; cover of the other sites: H)", "what_changes": "the face", "here": "(110), at two bonded surface atoms (bare Ge and bare Ge)"}], "method": {"slab": "The slab has 5 atomic layers, and was built at the bulk's r²SCAN+rVV10 lattice constants. Its lowest layer is held, as is the underside's ending of H. The top's reconstruction and cover were chosen, and weren't tested against others. For this record DFT relaxed all but the 24 held atoms of the slab's 82 (Ge₆₀H₂₂), in a periodic cell of 12.00 by 11.31 Å at 90° (1.36 nm²) that is 25 Å high.", "dft": "Plane-wave PAW DFT in our DFT code, with a cutoff of 510 eV (around which the plane waves fade out), a 2×2 mesh of k-points shifted from Γ by 0.5 and 0.5 of a step, Gaussian smearing of 0.02 eV and a dipole correction. Each gas is one molecule in a box, at the same cutoff. Structures were converged on r²SCAN+rVV10's own forces, to 0.03 eV/Å unless a doubt says otherwise, by our optimiser, in which a learned potential only chooses the next point. Each energy is then a single point with a search for lower electronic states, magnetic ones included. The values in HSE06-D3(BJ), rev-vdW-DF2 and RPBE are such single points on r²SCAN+rVV10's structures, and not those methods' own minima or saddles. RPBE has no dispersion term, so can put a state that dispersion binds, as it does a large adsorbed molecule, far too high.", "search": "Paths were searched with the potential PET-MAD (PET-MAD-S 1.6, learned from r²SCAN without spin), with D3(BJ) added. From 2 choices of reacting atoms it relaxed 112 poses with the bonds half made, tried to climb from 16 of them to saddles, and drove the bonds from 10 other starts, and found 21 paths, repeats included. One of the lowest paths was then tried in DFT. Each saddle has a negative curvature in DFT, and was followed down on both sides. A lower path, or another reaction altogether, may exist. Any barrier between the gas and the path's start wasn't searched for in DFT.", "clusters": "A value “on a cluster” is the slab's in HSE06-D3(BJ), plus the named method's less HSE06-D3(BJ)'s on H15Ge6N, which is cut from each structure around the reacting atoms, with H on its 10 cut bonds. A gas is its own cluster. Those runs are our DFT code's, all-electron and scalar-relativistic, with the functionals in x2c-TZVPPall with added diffuse functions, and with no counterpoise correction. CCSD(T) is on restricted Hartree–Fock orbitals, with a frozen core and frozen natural orbitals, in x2c-TZVPPall, and MP2 adds the step to x2c-QZVPPall with diffuse functions, without extrapolating. Whatever the cluster leaves out, such as most of a molecule's binding by dispersion, stays the hybrid's. As a test of the cut, the change from r²SCAN+rVV10 to HSE06-D3(BJ) in the barrier differs by 0.04 eV between cluster and slab, or 3% of that value.", "zero_point_terms": "They are harmonic, from the vibrations of 12 atoms at and around the reacting bonds, with all the others held. Each is for r²SCAN+rVV10's own states, and needn't suit a method whose value is between others.", "warnings": "The optimiser's points go through the program's interface for dynamics, which can warn of a trajectory's energy whenever the search jumps to an unrelated structure. A real change of electronic state at a given structure shows against its single point, and is then listed as a doubt."}, "known_errors": ["This sort of step missed our check against measurements. Against 3 measured activation energies of hydrides' and HCl's sticking on Si(001) and Ge(001), with zero-point terms added and the lowest of our mechanisms for each, r²SCAN+rVV10 was off by 0.33 eV on average (98% of their mean size), and too low in each. On the same structures the error was 0.26 eV (77%) in HSE06-D3(BJ), 0.21 eV (62%) in rev-vdW-DF2, 0.19 eV (57%) in RPBE. An apparent activation energy of sticking is only a rough measure of the saddle's energy from the gas.", "In 94 random steps of this kind, a second search with two to four times the tries found a path more than 0.1 eV lower, or one with no barrier, in 6, where barriers averaged 1.0 eV. Six slower ones hadn't ended, and neither search can find a mechanism that wasn't among its routes.", "On our structures, mostly of non-metals, VASP's single points repeated 133 of r²SCAN+rVV10's barriers to 0.008 eV on average (1% of their mean size), and 159 reaction energies to 0.012 eV (1%). A finer k-mesh moved such values by under 0.01 eV on average (under 1%), and by 0.17 eV at most.", "Energies are electronic ones, extrapolated to no smearing, with no zero-point, thermal or entropy terms and no spin–orbit coupling. They hold for this slab and coverage, and the slab's size wasn't varied for this case."], "reacting_bonds": {"site_and_mechanism": "NH₂ goes to a surface Ge atom and H to the other", "bonds_to_form": ["N83–Ge8", "H84–Ge4"], "bonds_to_break": ["N83–H84"]}, "outcome": "One saddle was found on the path.", "values": [{"quantity": "barrier", "definition": "The energy of the saddle less that of the path's start.", "eV": {"r²SCAN+rVV10": 1.49, "CCSD(T) on a cluster": 1.64, "HSE06-D3(BJ)": 1.63, "rev-vdW-DF2": 1.58, "RPBE": 1.59, "ωB97M-V on a cluster": 1.75}, "agreement": "The slab's 3 methods with dispersion span 0.14 eV, or 9% of r²SCAN+rVV10's value.", "zero_point_term_to_add_eV": {"r²SCAN+rVV10": -0.2}}, {"quantity": "saddle's energy from the gas", "definition": "The energy of the saddle less that of the reactants apart. It's negative where the saddle lies below the gas's level.", "eV": {"r²SCAN+rVV10": 0.29, "CCSD(T) on a cluster": 0.45, "HSE06-D3(BJ)": 0.41, "rev-vdW-DF2": 0.55, "RPBE": 1.0, "ωB97M-V on a cluster": 0.5}, "agreement": "The slab's 3 methods with dispersion agree on the sign, and span 0.26 eV, or 90% of r²SCAN+rVV10's value. RPBE, without dispersion, has the same sign as r²SCAN+rVV10.", "zero_point_term_to_add_eV": {"r²SCAN+rVV10": -0.07}}, {"quantity": "reverse barrier", "definition": "The energy of the saddle less that of the path's end.", "eV": {"r²SCAN+rVV10": 1.49, "CCSD(T) on a cluster": 1.69, "HSE06-D3(BJ)": 1.57, "rev-vdW-DF2": 1.35, "RPBE": 1.45, "ωB97M-V on a cluster": 1.75}, "agreement": "The slab's 3 methods with dispersion span 0.22 eV, or 15% of r²SCAN+rVV10's value.", "zero_point_term_to_add_eV": {"r²SCAN+rVV10": -0.05}}, {"quantity": "adsorption energy", "definition": "The energy of the path's start less that of the reactants apart. It's negative where the gas binds. In that state Ge8–N83 formed already, though none of the step's bonds has parted. Only places near the reacting sites were searched.", "eV": {"r²SCAN+rVV10": -1.2, "CCSD(T) on a cluster": -1.2, "HSE06-D3(BJ)": -1.22, "rev-vdW-DF2": -1.02, "RPBE": -0.59, "ωB97M-V on a cluster": -1.25}, "agreement": "The slab's 3 methods with dispersion agree on the sign, and span 0.20 eV, or 17% of r²SCAN+rVV10's value. RPBE, without dispersion, has the same sign as r²SCAN+rVV10.", "zero_point_term_to_add_eV": {"r²SCAN+rVV10": 0.13}}, {"quantity": "reaction energy", "definition": "The energy of the path's end less that of the reactants apart. It's negative where the step releases energy. The product is the minimum in which this path ends, and may not be the lowest.", "eV": {"r²SCAN+rVV10": -1.2, "CCSD(T) on a cluster": -1.24, "HSE06-D3(BJ)": -1.16, "rev-vdW-DF2": -0.8, "RPBE": -0.44, "ωB97M-V on a cluster": -1.25}, "agreement": "The slab's 3 methods with dispersion agree on the sign, and span 0.40 eV, or 33% of r²SCAN+rVV10's value. RPBE, without dispersion, has the same sign as r²SCAN+rVV10.", "zero_point_term_to_add_eV": {"r²SCAN+rVV10": -0.03}}], "rate_constants": {"about": "log₁₀ of rates in s⁻¹ over one saddle at one site, by harmonic transition-state theory. Each takes its method's energies, and r²SCAN+rVV10's quantum vibrations of the atoms that the zero-point terms cover, with those under 50 cm⁻¹ raised to that. The spread is that of the methods with dispersion. It isn't the whole error, since tunnelling, other paths, anharmonic motion and the other atoms' entropy are left out. None is given where a barrier is too low for the theory, or from a molecule that the method binds by under 3kT. They haven't been checked against measurements, and aren't rates of growth or etching.", "tables": [{"of": "From the gas over the saddle. It's for a free site and an ideal gas at 1 Torr, and holds while adsorbed molecules mostly desorb again. None is given where they would mostly fill the site.", "rates": [{"celsius": 300, "log10_per_second": {"r²SCAN+rVV10": -0.1, "CCSD(T) on a cluster": -1.5, "HSE06-D3(BJ)": -1.2, "rev-vdW-DF2": -2.4, "RPBE": -6.4, "ωB97M-V on a cluster": -1.9}, "spread_in_decades": 2.3}, {"celsius": 400, "log10_per_second": {"r²SCAN+rVV10": 0.2, "CCSD(T) on a cluster": -1.0, "HSE06-D3(BJ)": -0.7, "rev-vdW-DF2": -1.8, "RPBE": -5.1, "ωB97M-V on a cluster": -1.4}, "spread_in_decades": 2.0}, {"celsius": 500, "log10_per_second": {"r²SCAN+rVV10": 0.5, "CCSD(T) on a cluster": -0.6, "HSE06-D3(BJ)": -0.3, "rev-vdW-DF2": -1.3, "RPBE": -4.2, "ωB97M-V on a cluster": -0.9}, "spread_in_decades": 1.8}]}, {"of": "From the path's start over the saddle. The molecule can desorb instead, so this doesn't rank gases by how readily they react.", "rates": [{"celsius": 300, "log10_per_second": {"r²SCAN+rVV10": 1.0, "CCSD(T) on a cluster": -0.4, "HSE06-D3(BJ)": -0.2, "rev-vdW-DF2": 0.2, "RPBE": 0.1, "ωB97M-V on a cluster": -1.3}, "spread_in_decades": 2.3}, {"celsius": 400, "log10_per_second": {"r²SCAN+rVV10": 2.7, "CCSD(T) on a cluster": 1.6, "HSE06-D3(BJ)": 1.7, "rev-vdW-DF2": 2.1, "RPBE": 2.0, "ωB97M-V on a cluster": 0.8}, "spread_in_decades": 1.9}, {"celsius": 500, "log10_per_second": {"r²SCAN+rVV10": 4.0, "CCSD(T) on a cluster": 3.0, "HSE06-D3(BJ)": 3.1, "rev-vdW-DF2": 3.5, "RPBE": 3.4, "ωB97M-V on a cluster": 2.3}, "spread_in_decades": 1.7}]}, {"of": "Backwards from the path's end over the saddle.", "rates": [{"celsius": 300, "log10_per_second": {"r²SCAN+rVV10": -0.2, "CCSD(T) on a cluster": -2.0, "HSE06-D3(BJ)": -0.9, "rev-vdW-DF2": 1.0, "RPBE": 0.2, "ωB97M-V on a cluster": -2.5}, "spread_in_decades": 3.5}, {"celsius": 400, "log10_per_second": {"r²SCAN+rVV10": 1.7, "CCSD(T) on a cluster": 0.2, "HSE06-D3(BJ)": 1.1, "rev-vdW-DF2": 2.7, "RPBE": 2.0, "ωB97M-V on a cluster": -0.2}, "spread_in_decades": 2.9}, {"celsius": 500, "log10_per_second": {"r²SCAN+rVV10": 3.1, "CCSD(T) on a cluster": 1.8, "HSE06-D3(BJ)": 2.6, "rev-vdW-DF2": 4.0, "RPBE": 3.4, "ωB97M-V on a cluster": 1.4}, "spread_in_decades": 2.6}]}]}, "states": {"about": "All of these are r²SCAN+rVV10's, unless a key names another method. An atom's number is its place in the cell, and a bonded neighbour is any atom within about 1.3 times the sum of the covalent radii, which at a saddle can be a mere contact. Energies count from the surface before the step, with any arriving gas far away. An imaginary wavenumber is from DFT's curvature along a direction that the optimiser's model gave, so its size is a lower limit. Stiff vibrations are the harmonic ones above 1300 cm⁻¹, of the atoms around the reacting bonds alone. Bader's charges are left out where their basins were doubtful, and on a slab with covalent bonds between like atoms, where their signs can mislead. Löwdin's are on another scale, and are too positive by the electrons that their orbitals miss, as their mean shows. A slab's gap and edges are those of the whole thin slab at its k-points, surface states and underside included, so they aren't the material's own. Those points omit Γ, so they can overstate even the slab's gap, and serve only to compare states. Where a molecule has no bound empty level, its LUMO is a state of its box. The dipole is the whole cell's, and is positive where its positive end is on top.", "in_order": [{"state": "the surface before the step", "is": "a minimum", "stiff_vibrations_per_cm": [2015, 2043], "bonded_neighbours_Å": {"Ge4": "Ge8 2.43, Ge7 2.43, Ge16 2.43", "Ge8": "Ge4 2.43, Ge5 2.50, Ge20 2.57"}, "loewdin_charges_e": {"Ge4": 0.18, "Ge8": -0.08, "mean of all atoms": 0.03}, "gap_eV": {"r²SCAN+rVV10": 0.98, "HSE06-D3(BJ)": 1.33}, "band_edges_from_the_vacuum_eV": {"r²SCAN+rVV10": {"highest_filled": -5.0, "lowest_empty": -4.02}, "HSE06-D3(BJ)": {"highest_filled": -5.14, "lowest_empty": -3.81}}, "dipole_e_Å": -0.06}, {"state": "the arriving gas", "is": "a molecule of NH₃", "lengths_Å": {"N83–H84": 1.01}, "stiff_vibrations_per_cm": [1670, 1671, 3473, 3592, 3595], "bonded_neighbours_Å": {"N83": "H84 1.01, H85 1.01, H86 1.01", "H84": "N83 1.01"}, "loewdin_charges_e": {"N83": -0.82, "H84": 0.33, "mean of all atoms": 0.04}, "homo_lumo_gap_eV": {"r²SCAN+rVV10": 6.23, "HSE06-D3(BJ)": 6.76}}, {"state": "the path's start", "is": "a minimum", "energy_eV": -1.2, "lengths_Å": {"N83–Ge8": 2.11, "H84–Ge4": 3.55, "N83–H84": 1.02}, "stiff_vibrations_per_cm": [1628, 1638, 1980, 2021, 3357, 3450, 3531], "bonded_neighbours_Å": {"Ge4": "Ge8 2.48, Ge7 2.50, Ge16 2.51", "Ge8": "N83 2.11, Ge20 2.45, Ge5 2.45, Ge4 2.48", "N83": "H84 1.02, H86 1.02, H85 1.02, Ge8 2.11", "H84": "N83 1.02"}, "loewdin_charges_e": {"Ge4": -0.18, "Ge8": 0.27, "N83": -0.61, "H84": 0.36, "mean of all atoms": 0.03}, "gap_eV": {"r²SCAN+rVV10": 1.91, "HSE06-D3(BJ)": 2.27}, "dipole_e_Å": 0.38}, {"state": "the saddle", "is": "a saddle", "energy_eV": 0.29, "lengths_Å": {"N83–Ge8": 1.95, "H84–Ge4": 1.75, "N83–H84": 1.55}, "angles_deg": {"H84–N83–Ge8": 83, "N83–H84–Ge4": 122}, "imaginary_wavenumber_per_cm": 1224, "stiff_vibrations_per_cm": [1311, 1539, 2007, 2026, 3452, 3558], "bonded_neighbours_Å": {"Ge4": "H84 1.75, Ge8 2.43, Ge16 2.45, Ge7 2.45", "Ge8": "N83 1.95, Ge20 2.42, Ge4 2.43, Ge5 2.43", "N83": "H86 1.02, H85 1.02, Ge8 1.95", "H84": "Ge4 1.75"}, "loewdin_charges_e": {"Ge4": -0.12, "Ge8": 0.33, "N83": -0.71, "H84": 0.14, "mean of all atoms": 0.03}, "gap_eV": {"r²SCAN+rVV10": 1.99, "HSE06-D3(BJ)": 2.37}, "dipole_e_Å": 0.18}, {"state": "the path's end", "is": "a minimum", "energy_eV": -1.2, "lengths_Å": {"N83–Ge8": 1.86, "H84–Ge4": 1.54, "N83–H84": 3.82}, "stiff_vibrations_per_cm": [1560, 2035, 2044, 2046, 3471, 3559], "bonded_neighbours_Å": {"Ge4": "H84 1.54, Ge7 2.43, Ge8 2.43, Ge16 2.44", "Ge8": "N83 1.86, Ge5 2.43, Ge4 2.43, Ge20 2.46", "N83": "H85 1.02, H86 1.02, Ge8 1.86", "H84": "Ge4 1.54"}, "loewdin_charges_e": {"Ge4": 0.07, "Ge8": 0.42, "N83": -0.79, "H84": -0.02, "mean of all atoms": 0.03}, "gap_eV": {"r²SCAN+rVV10": 2.12, "HSE06-D3(BJ)": 2.48}, "dipole_e_Å": -0.06}]}, "structures": {"about": "Positions in Å of the reacting groups and the atoms that hold them, with the vacuum along +z. The slab is periodic in its plane, so two bonded atoms may be printed a cell apart. The minima and saddles are r²SCAN+rVV10's.", "the path's start": "Ge4 1.97 3.96 15.62; Ge5 5.99 4.27 15.17; Ge7 0.11 5.58 15.20; Ge8 3.85 5.45 15.00; Ge16 2.00 2.91 13.34; Ge20 3.99 7.08 13.18; N83 3.97 6.78 16.63; H84 3.89 6.27 17.50; H85 3.20 7.45 16.58; H86 4.84 7.31 16.62", "the saddle": "Ge4 2.00 4.11 15.31; Ge5 6.00 4.26 15.14; Ge7 0.07 5.61 15.16; Ge8 3.94 5.54 14.98; Ge16 1.97 2.76 13.27; Ge20 4.02 7.17 13.20; N83 3.59 5.98 16.85; H84 2.75 4.67 16.79; H85 2.95 6.75 17.00; H86 4.38 6.08 17.48", "the path's end": "Ge4 1.99 4.25 15.21; Ge5 6.01 4.24 15.20; Ge7 0.00 5.64 15.19; Ge8 4.00 5.62 15.23; Ge16 2.00 2.83 13.22; Ge20 4.00 7.05 13.24; N83 4.02 6.55 16.84; H84 1.97 3.34 16.46; H85 3.22 7.16 16.94; H86 4.85 7.12 16.94"}, "run_times": ["relaxations with the learned potential PET-MAD and D3(BJ) (82 atoms): 18 s on 8 vCPUs (Intel Xeon).", "search for the step's paths with the learned potential PET-MAD and D3(BJ) (86 atoms): 2,074 s on 16 vCPUs (AMD EPYC).", "r²SCAN+rVV10 relaxation in our DFT code, with the learned potential PET-MAD choosing the steps, 2 runs (82 to 86 atoms): 60 to 133 s each on 16 vCPUs (AMD EPYC, Intel Xeon).", "r²SCAN+rVV10 single point in our DFT code, with a search for lower electronic states, 5 runs (82 to 86 atoms): 99 to 203 s each on 16 vCPUs (AMD EPYC, Intel Xeon, Intel Xeon 6975P-C).", "r²SCAN+rVV10 relaxation of a molecule in our DFT code, with the learned potential PET-MAD choosing the steps (4 atoms): 12 s on 8 vCPUs (AMD EPYC).", "r²SCAN+rVV10 single point of a molecule in our DFT code, with a search for lower electronic states (4 atoms): 13 s on 8 vCPUs (AMD EPYC).", "r²SCAN+rVV10 search for saddles and their ends in our DFT code, with the learned potential PET-MAD choosing the steps (86 atoms): 510 s on 16 vCPUs (AMD EPYC).", "rev-vdW-DF2 single point of a molecule in our DFT code, with a search for lower electronic states (4 atoms): 10 s on 8 vCPUs (AMD EPYC).", "RPBE single point of a molecule in our DFT code, with a search for lower electronic states (4 atoms): 6 s on 8 vCPUs (AMD EPYC).", "HSE06-D3(BJ) single point of a molecule in our DFT code, with a search for lower electronic states (4 atoms): 11 s on 8 vCPUs (AMD EPYC).", "rev-vdW-DF2 single point in our DFT code, with a search for lower electronic states (82 atoms): 96 s on 16 vCPUs (AMD EPYC).", "RPBE single point in our DFT code, with a search for lower electronic states (82 atoms): 79 s on 16 vCPUs (AMD EPYC).", "HSE06-D3(BJ) single point in our DFT code, with a search for lower electronic states (82 atoms): 23 s on one H200.", "rev-vdW-DF2 single points on 3 structures in our DFT code, with a search for lower electronic states (86 atoms): 297 s on 16 vCPUs (AMD EPYC).", "RPBE single points on 3 structures in our DFT code, with a search for lower electronic states (86 atoms): 216 s on 16 vCPUs (AMD EPYC).", "HSE06-D3(BJ) single points on 3 structures in our DFT code, with a search for lower electronic states (86 atoms): 66 s on one H100.", "r²SCAN+rVV10 force constants by finite differences in our DFT code, 4 runs (82 to 86 atoms): 478 to 1,133 s each on 16 vCPUs (AMD EPYC).", "r²SCAN+rVV10 force constants by finite differences in our DFT code (4 atoms): 40 s on 8 vCPUs (AMD EPYC).", "single points of a molecule or a capped cluster in HSE06-D3(BJ), ωB97M-V, r²SCAN+rVV10, in a triple-zeta basis, in our DFT code, 5 runs (4 to 22 atoms): 6 to 98 s each on 8 vCPUs (AMD EPYC, Intel Xeon).", "CCSD(T) of a molecule or a capped cluster in a triple-zeta basis, with MP2 in a quadruple-zeta one, in our DFT code, 4 runs (18 to 22 atoms): 44 to 167 s each on 32 vCPUs (AMD EPYC, Intel Xeon).", "CCSD(T) of a molecule or a capped cluster in a triple-zeta basis, with MP2 in a quadruple-zeta one, in our DFT code (4 atoms): 5 s on 8 vCPUs (AMD EPYC)."]}